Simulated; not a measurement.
{"formula": "BaLaNiS3", "space_group": "Cmcm", "property": "effective masses", "method": {"name": "r²SCAN+rVV10 without spin–orbit coupling or phonons, as the bare bands' conductivity masses, averaged over each edge's carriers at 300 K", "program": "The DFT code and BoltzTraP2 26.3.1", "known_error": "We have no test on magnets, whose masses depend strongly on the functional."}, "notes": ["A carrier's mass is the harmonic mean over directions.", "The distance to the next band is the least at one k-point, among the states within 0.1 eV of the edge.", "The masses are averaged over magnetic domains.", "The moments are held in their order, which a real crystal may have lost at 300 K. Another order, even of nearly the same energy, can halve or double a heavy mass.", "The remaining notes are on the crystal's structure and ground state.", "r²SCAN's large moments can open a gap in a chalcogenide or pnictide of Fe, Co or Ni that is really a metal, as FeSe is, though a real gap may also be over twice as wide.", "r²SCAN+rVV10 can choose the wrong magnetic order, or give one to a crystal that really has none."], "caution": "Some of these results are doubtful; see the notes after them.", "structure": {"cell": {"a": 4.161, "b": 12.903, "c": 10.945}, "sites": [["Ba", "4c", 0, 0.2592, 0.25], ["La", "4a", 0, 0, 0], ["Ni", "4c", 0, 0.5358, 0.25], ["S", "4c", 0, 0.9452, 0.25], ["S", "8f", 0, 0.3611, 0.5766]], "relaxed_in": "r²SCAN+rVV10", "starting_structure": "a calculated one from the Alexandria database"}, "values": {"electron_mass_mₑ": 2.4, "electron_masses_by_direction_mₑ": {"along b": 1.8, "along a": 2.2, "along c": 3.8}, "electron_density_of_states_mass_mₑ": 2.8, "effective_density_of_conduction_states_at_300_K_per_cm3": 1.2e+20, "distance_to_the_next_conduction_band_of_its_spin_eV": 0.04, "hole_mass_mₑ": 2.4, "hole_masses_by_direction_mₑ": {"along a": 1.1, "along c": 3.2, "along b": 12}, "hole_density_of_states_mass_mₑ": 2.5, "effective_density_of_valence_states_at_300_K_per_cm3": 1e+20, "distance_to_the_next_valence_band_of_its_spin_eV": 0.03}, "ground_state": {"method": "r²SCAN+rVV10", "program": "dft", "energy_above_hull_meV_per_atom": 60, "magnetic_order": "antiferromagnetic"}, "notes_on_the_results": {"notes": ["The gap of these bands, 0.45 eV, is well under HSE06's, 1.56, but HSE06 can overstate the gaps of such compounds, so either may be the nearer.", "The real crystal may be a metal, without these band edges.", "The magnetic cell is twice as large as the crystal's primitive cell. That folds the bands, so the next band can be the same one, brought from another wavevector."]}, "run_times": {"this_property": ["r²SCAN+rVV10 single point with band energies, 6 runs (24 atoms, 90 k-points, spin-polarised): from 48 s (bands at 1 k-point) to 2.9 min (bands at 320 k-points) on 16 vCPUs (AMD EPYC), summing to 12 min.", "BoltzTraP2, band interpolation and Boltzmann transport (24 atoms, 16 bands, 574 irreducible k-points): 7 s on 4 vCPUs (Intel Xeon).", "Together these used 3.2 vCPU-hours."]}}